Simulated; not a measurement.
{"material": "amorphous Hf₀.₈Er₀.₂O₁.₉ on InP", "family": "amorphous insulators on silicon, germanium and other cubic channels", "design": {"channel": "InP", "host": "Hf", "guest": "Er", "share": 0.2, "nitrogen": 0}, "what": "one cell of amorphous Hf₀.₈Er₀.₂O₁.₉", "formula": "Er6Hf24O57", "method": "Quenched from the melt with the learned potential PET-MAD, which also gave the vibrations, and relaxed with its cell in r²SCAN (our DFT code). The gap with vibrations is from one snapshot, so its difference from the gap at rest is noisy. A gap is at Γ. It passes over one filled level for every 20 anions, and up to as many empty ones that are spread over fewer than ten atoms. The optical permittivity is from r²SCAN in VASP.", "check_against_measurements": {"summary": "This method failed its check, against internal photoemission from one group on 12 channels and photoemission from seven groups on silicon. Between channels, a change in the insulator's conduction edge over the channel's valence edge was 0.68 eV off (root mean square), where 0.5 was allowed and predicting no change gives 0.70. A change of insulator was 0.69 eV off for electrons, against 0.64, and 0.87 for holes, against 0.92. Without silica, both were about twice as far off as predicting no change. Against internal photoemission, the conduction edges of insulators other than silica lay 0.5 eV too low on silicon, on average, and 0.5 eV too high on germanium. Barriers for holes were 0.7 eV too high on average, and Al₂O₃'s and HfO₂'s on silicon 0.9 to 2.3 eV too high. Nine of the alloy channels weren't compared, SiGe among them. The channel's gap, which the barrier for electrons subtracts, is unchecked, as are the density, the permittivity and the bonds.", "properties": {}}, "known_limit": "Where our DFT code holds a lanthanide's 4f shell in the core, it uses pslibrary's PAW files with an added f projector. That projector was set by agreement with VASP, so a repeat in VASP isn't wholly independent.", "caveats": ["The learned potential treated Er as Y. DFT has Er with its 4f shell in the core, so the edges leave out any 4f levels.", "By our own rule, a cell is partly crystallised if its cations' strongest Bragg peak is over half a perfect crystal's. Glassy ones have 0.15 to 0.4 of it, and some lie between.", "The hybrid's gaps of these glasses can miss those of real films by about 2 eV either way. Silica's is 9.9 eV against a measured 8.9 (Afanas'ev and Stesmans, 2000)."], "quench_ps": 13.8, "partly_crystallised": false, "density_g_cm3": 8.929, "optical_permittivity_zz": 4.015, "gap_ev": {"r2scan": 4.927, "hse06": 5.962, "dielectric_dependent_pbe0": 6.701, "dielectric_dependent_pbe0_with_vibrations": 6.483}, "cations": {"Er": {"anions_around": 6.167, "median_bond_angstrom": 2.248}, "Hf": {"anions_around": 6.25, "median_bond_angstrom": 2.095}}, "largest_force_left_ev_angstrom": 0.036, "structure_from_learned_potential": {"lattice_angstrom": [[10.582, 0.0, 0.0], [0.0, 10.582, 0.0], [0.0, 0.0, 10.582]], "sites_fractional": [["O", 0.2627, 0.7707, 0.9842], ["O", 0.9054, 0.1173, 0.8925], ["Hf", 0.3691, 0.7282, 0.6125], ["O", 0.1535, 0.2054, 0.7298], ["Hf", 0.9631, 0.0679, 0.0689], ["O", 0.223, 0.814, 0.5176], ["Hf", 0.27, 0.9449, 0.0561], ["O", 0.1909, 0.6116, 0.3197], ["O", 0.6749, 0.777, 0.1758], ["Hf", 0.251, 0.4291, 0.331], ["O", 0.0102, 0.9691, 0.7], ["O", 0.0052, 0.4092, 0.6796], ["Hf", 0.3073, 0.9986, 0.395], ["O", 0.9906, 0.6853, 0.4834], ["Er", 0.3268, 0.6736, 0.1689], ["O", 0.7716, 0.6245, 0.0133], ["O", 0.7385, 0.6855, 0.4097], ["O", 0.9642, 0.7355, 0.2335], ["O", 0.7096, 0.8753, 0.9464], ["O", 0.3097, 0.4058, 0.8232], ["O", 0.5809, 0.8291, 0.6967], ["O", 0.352, 0.8882, 0.7286], ["O", 0.5982, 0.9871, 0.2848], ["O", 0.4067, 0.2291, 0.0269], ["O", 0.3597, 0.4944, 0.4955], ["Er", 0.504, 0.7958, 0.8855], ["Hf", 0.9698, 0.2859, 0.8274], ["Hf", 0.8558, 0.7787, 0.079], ["Hf", 0.8871, 0.5826, 0.3477], ["O", 0.0719, 0.5545, 0.9007], ["O", 0.7133, 0.9068, 0.491], ["O", 0.6222, 0.3917, 0.065], ["Er", 0.9907, 0.623, 0.7062], ["O", 0.8903, 0.3585, 0.9849], ["O", 0.4501, 0.8842, 0.4711], ["O", 0.4615, 0.937, 0.0432], ["Hf", 0.8168, 0.372, 0.5756], ["Hf", 0.7039, 0.0955, 0.4185], ["Hf", 0.1045, 0.7898, 0.375], ["O", 0.434, 0.4, 0.2744], ["Hf", 0.6444, 0.9713, 0.1004], ["Er", 0.0314, 0.2054, 0.3676], ["O", 0.2306, 0.0358, 0.8927], ["O", 0.132, 0.3377, 0.2214], ["O", 0.1297, 0.0415, 0.1338], ["O", 0.3123, 0.0717, 0.5683], ["O", 0.8341, 0.963, 0.1588], ["O", 0.7898, 0.2983, 0.751], ["Er", 0.2181, 0.4008, 0.635], ["O", 0.5007, 0.6502, 0.2803], ["O", 0.1111, 0.9966, 0.3921], ["Hf", 0.0659, 0.4346, 0.0648], ["O", 0.1152, 0.276, 0.965], ["O", 0.6406, 0.3893, 0.5199], ["Hf", 0.2902, 0.2267, 0.8859], ["O", 0.6803, 0.0501, 0.7561], ["O", 0.376, 0.1271, 0.2763], ["O", 0.2693, 0.858, 0.2453], ["O", 0.9107, 0.2013, 0.1958], ["O", 0.6539, 0.1502, 0.0514], ["O", 0.565, 0.1333, 0.5234], ["O", 0.1861, 0.3088, 0.4576], ["O", 0.4173, 0.6459, 0.7774], ["Hf", 0.2675, 0.5852, 0.8848], ["O", 0.848, 0.7768, 0.7306], ["Hf", 0.5965, 0.8079, 0.359], ["O", 0.5396, 0.6642, 0.5279], ["Hf", 0.498, 0.2406, 0.1878], ["O", 0.706, 0.4925, 0.2741], ["Hf", 0.7861, 0.3452, 0.1588], ["O", 0.8016, 0.5603, 0.6258], ["O", 0.8548, 0.1859, 0.4898], ["O", 0.9254, 0.4863, 0.1825], ["O", 0.2024, 0.6135, 0.6896], ["Hf", 0.7186, 0.7336, 0.5998], ["Hf", 0.5053, 0.0134, 0.6522], ["Hf", 0.1883, 0.013, 0.7037], ["Hf", 0.847, 0.9514, 0.8036], ["O", 0.4464, 0.1534, 0.7781], ["Er", 0.628, 0.2236, 0.8603], ["O", 0.9284, 0.4157, 0.4236], ["O", 0.2435, 0.5136, 0.0706], ["O", 0.4721, 0.6334, 0.0177], ["O", 0.6685, 0.2358, 0.2831], ["Hf", 0.539, 0.5023, 0.4191], ["O", 0.9595, 0.8874, 0.9617], ["Hf", 0.6226, 0.5828, 0.115]]}, "structure_after_r2scan": {"lattice_angstrom": [[9.535, 0.119, 0.199], [0.119, 11.042, -0.191], [0.199, -0.191, 10.958]], "sites_fractional": [["O", 0.2062, 0.7341, 0.0065], ["O", 0.8937, 0.1014, 0.8676], ["Hf", 0.3325, 0.6884, 0.6285], ["O", 0.1667, 0.1917, 0.7556], ["Hf", 0.9499, 0.103, 0.0555], ["O", 0.2488, 0.7886, 0.4888], ["Hf", 0.2114, 0.9134, 0.0498], ["O", 0.1369, 0.6193, 0.3159], ["O", 0.6684, 0.7977, 0.1474], ["Hf", 0.1872, 0.4575, 0.4073], ["O", 0.0301, 0.9501, 0.6854], ["O", 0.0393, 0.3995, 0.6909], ["Hf", 0.3384, 0.9735, 0.3867], ["O", 0.9441, 0.7284, 0.4889], ["Er", 0.3054, 0.6719, 0.1794], ["O", 0.812, 0.6506, 0.9929], ["O", 0.7255, 0.6813, 0.4043], ["O", 0.942, 0.7596, 0.2281], ["O", 0.7081, 0.8949, 0.9291], ["O", 0.32, 0.3865, 0.8486], ["O", 0.654, 0.8528, 0.6809], ["O", 0.3673, 0.8669, 0.7213], ["O", 0.5184, 0.9757, 0.2565], ["O", 0.3352, 0.2842, 0.0744], ["O", 0.2924, 0.517, 0.553], ["Er", 0.5199, 0.7991, 0.8541], ["Hf", 0.9866, 0.2859, 0.8339], ["Hf", 0.862, 0.813, 0.0668], ["Hf", 0.909, 0.5927, 0.3157], ["O", 0.0262, 0.4455, 0.928], ["O", 0.7837, 0.9571, 0.3779], ["O", 0.6252, 0.4288, 0.0563], ["Er", 0.9603, 0.5831, 0.8004], ["O", 0.8329, 0.269, 0.9995], ["O", 0.5081, 0.8905, 0.4693], ["O", 0.4256, 0.8921, 0.0185], ["Hf", 0.8503, 0.3773, 0.5714], ["Hf", 0.737, 0.1338, 0.3682], ["Hf", 0.0816, 0.8151, 0.3877], ["O", 0.4033, 0.4385, 0.3325], ["Hf", 0.5862, 0.9848, 0.0797], ["Er", 0.0832, 0.1732, 0.3455], ["O", 0.2494, 0.0257, 0.9032], ["O", 0.1763, 0.3386, 0.258], ["O", 0.1162, 0.0547, 0.1516], ["O", 0.3243, 0.0487, 0.565], ["O", 0.7915, 0.0035, 0.1259], ["O", 0.8019, 0.3124, 0.7422], ["Er", 0.2612, 0.3408, 0.6561], ["O", 0.5052, 0.6623, 0.2639], ["O", 0.1153, 0.9907, 0.4095], ["Hf", 0.1243, 0.3866, 0.084], ["O", 0.1053, 0.2278, 0.9837], ["O", 0.6761, 0.4137, 0.4824], ["Hf", 0.3272, 0.1983, 0.9108], ["O", 0.7138, 0.0653, 0.7064], ["O", 0.3224, 0.1396, 0.3182], ["O", 0.2485, 0.8561, 0.2408], ["O", 0.8963, 0.2043, 0.2242], ["O", 0.5253, 0.1311, 0.9939], ["O", 0.5864, 0.1306, 0.4916], ["O", 0.176, 0.2973, 0.4855], ["O", 0.4459, 0.6342, 0.7767], ["Hf", 0.3033, 0.5722, 0.8991], ["O", 0.8779, 0.7559, 0.7471], ["Hf", 0.6426, 0.8385, 0.3322], ["O", 0.5317, 0.6511, 0.5529], ["Hf", 0.4042, 0.2777, 0.2376], ["O", 0.7184, 0.5155, 0.2568], ["Hf", 0.7687, 0.3497, 0.1586], ["O", 0.8068, 0.5474, 0.659], ["O", 0.8803, 0.2147, 0.4684], ["O", 0.9505, 0.4582, 0.1771], ["O", 0.1791, 0.6305, 0.7629], ["Hf", 0.7614, 0.7064, 0.5963], ["Hf", 0.5366, 0.0164, 0.6194], ["Hf", 0.212, 0.0065, 0.7167], ["Hf", 0.8427, 0.9388, 0.7749], ["O", 0.458, 0.156, 0.7576], ["Er", 0.6737, 0.1982, 0.8487], ["O", 0.9697, 0.4727, 0.4401], ["O", 0.2576, 0.5139, 0.0737], ["O", 0.4713, 0.6482, 0.0039], ["O", 0.6178, 0.2441, 0.249], ["Hf", 0.5628, 0.5406, 0.4053], ["O", 0.0039, 0.9168, 0.982], ["Hf", 0.6336, 0.6043, 0.097]]}, "run_times": ["r²SCAN and HSE06 on the channel's crystal in our DFT code (8 atoms): 28 s on 16 vCPUs (AMD EPYC).", "melt, quench and vibrations of the glass with PET-MAD, 6 runs (87 atoms): 873 to 2,507 s each on 4 vCPUs (AMD EPYC, Intel Xeon).", "r²SCAN relaxation of the glass in our DFT code, 6 runs (87 atoms): 126 to 917 s each on 16 vCPUs (AMD EPYC, Intel Xeon).", "levels of the glass in our DFT code, once with HSE06 and twice with dielectric-dependent PBE0, 6 runs (87 atoms): 383 to 683 s each on 16 vCPUs (Intel Xeon).", "melt and quench of the insulator on the channel with PET-MAD, 10 runs (245 atoms): 851 to 1,421 s each on 16 vCPUs (AMD EPYC).", "r²SCAN relaxation of the stack in our DFT code, 10 runs (245 atoms): 299 to 832 s each on 16 vCPUs (AMD EPYC, Intel Xeon)."]}